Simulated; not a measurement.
{"formula": "SrMg4Ga2", "space_group": "Cmmm", "property": "orbital make-up of the electronic states", "method": {"name": "r²SCAN, with Löwdin's projections of the states", "program": "our DFT code", "known_error": "In our tests on 61 crystals, our DFT code and VASP agreed within 0.05 eV on a centre and 1 point on a share nine times in ten, but another choice of orbitals often changes a share by 10 to 60% of itself, and typically moves a centre by 0.1 eV, or by 0.3 for an early metal's d and 0.7 for a metal's p."}, "notes": ["Our DFT code projects the states on free atoms' orbitals, made orthogonal by Löwdin's method, and our own script averages over energy, so counts and shares are approximate.", "A shell's centre is the mean energy of the middle 80% of its filled states, over all its element's atoms, and its marks are the means around their 10% and 90% points. Its count includes its share of the bonds, so a formally empty shell has one too.", "Energies are from the Fermi level, and states are counted down to −17 eV. A shell may have gaps between its marks, so its centre is a mean and needn't be a level. Weight in a distant band can pull a mark far out, and the centre too.", "Densities of states are of both spins, and are converged to about 5%, except beside narrow peaks and in dips. Those at the Fermi level are averaged over about 0.1 eV, so beside a steep edge they take in its tail.", "The rest of the states lies in shells that aren't named, such as most elements' outer s, or in no orbital, as between the atoms. Most metals' empty p shells aren't projected on, so their neighbours' counts and shares take in part of that weight.", "The empty d shell of Sr is projected on for the shares, and not for the counts.", "The d shell of Sr is wide enough to take in part of the neighbours' states, so its weight at the Fermi level can be too high."], "values": {"filled_shells": {"Ga 4s": {"electrons_per_atom": 1.5, "centre_eV": -6.16, "lower_mark_eV": -7.8, "upper_mark_eV": -2.2}, "Ga 4p": {"electrons_per_atom": 3.3, "centre_eV": -1.89, "lower_mark_eV": -4.9, "upper_mark_eV": -0.4}}, "states_at_the_fermi_level_per_eV_per_atom": 0.4, "mean_states_per_eV_per_atom_in_ranges_from_the_fermi_level": {"−1.5 to 0 eV": 0.49, "−0.3 to 0 eV": 0.41, "0 to 0.3 eV": 0.38, "0 to 1.5 eV": 0.33}, "shares_at_the_fermi_level_percent": {"Ga 4p": 42, "Sr 4d": 16, "Ga 4s": 4, "the rest": 37}, "states_at_the_fermi_level_per_eV_per_atom_of_its_element": {"Sr 4d": 0.45, "Ga 4s": 0.06, "Ga 4p": 0.58}}, "structure": {"cell": {"a": 4.556, "b": 16.008, "c": 4.556}, "sites": [["Sr", "2a", 0, 0, 0], ["Mg", "4i", 0, 0.3202, 0], ["Mg", "4j", 0, 0.1794, 0.5], ["Ga", "4j", 0, 0.4214, 0.5]], "relaxed_in": "r²SCAN", "starting_structure": "a calculated one from the Alexandria database"}, "ground_state": {"method": "r²SCAN", "program": "our DFT code", "energy_above_hull_meV_per_atom": 7, "magnetic_order": "none"}, "notes_on_the_results": {"notes": ["Within 1.5 eV of the Fermi level the density of states, per eV and atom and averaged over about 0.1 eV, is highest (0.60) at −0.60 eV. It stays above half of that from −2.73 to +0.62 eV, which reaches beyond those 1.5 eV. Within 1.5 eV of the Fermi level it is lowest (0.29) at +0.70 eV."]}, "run_times": {"this_property": ["Our DFT code, r²SCAN single point with density of states, 2 runs (7 atoms, 8×8×8 k-mesh, 15×15×15 k-mesh for the density of states): 23 s each on 16 vCPUs (AMD EPYC).", "Of these, the runs added for the analysis of the shells (methods run: r²SCAN) used 6.1 vCPU-minutes.", "Of these, the runs added for the analysis of the Fermi level (methods run: r²SCAN) used 6.1 vCPU-minutes.", "A calculation may also rest on runs that weren't added for it."]}}